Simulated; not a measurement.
{"formula": "RbV4Cl11", "space_group": "Pmma", "property": "electric field gradients and quadrupole couplings", "method": {"name": "r²SCAN+U+rVV10 (U = 1 eV on V)", "program": "dft", "known_error": "In our tests on 74 crystals, none a known magnet or with a U, 83 quadrupole couplings lay typically 10% from the measured ones, but small ones can be far off, and in four salts with nearly degenerate d orbitals Fe's Mössbauer splittings were mostly 1.6 to 3 times too large."}, "notes": ["The gradients are for atoms at rest. Vzz is the tensor's principal value of largest size. A coupling is the size of eQVzz/h, for the isotope's tabulated quadrupole moment Q (Stone, IAEA, INDC(NDS)-0833, 2021). A site's number counts its element's sites in the structure's order.", "The gradients are those of the magnetic state, whose order, uneven filling of the orbitals or slight distortion can give a site a gradient or an asymmetry that the structure's symmetry forbids. Where it makes a site's atoms differ, the largest is given. An NQR line leaves out the hyperfine field of that order, which would split it.", "The remaining notes are on the crystal's structure and ground state.", "r²SCAN+U+rVV10 can choose the wrong magnetic order, or give one to a crystal that really has none."], "caution": "Some of these results are doubtful; see the notes after them.", "structure": {"cell": {"a": 17.302, "b": 7.13, "c": 6.077}, "sites": [["Rb", "2e", 0.25, 0, 0.4974], ["V", "4g", 0, 0.2416, 0], ["V", "4j", 0.1669, 0.5, 0.1644], ["Cl", "2f", 0.25, 0.5, 0.4819], ["Cl", "4i", 0.0755, 0, 0.8302], ["Cl", "4j", 0.08, 0.5, 0.8417], ["Cl", "4k", 0.25, 0.2625, 1.0055], ["Cl", "8l", 0.0853, 0.2586, 0.3147]], "relaxed_in": "r²SCAN+U+rVV10 (U = 1 eV on V)", "starting_structure": "a guess, made by putting other elements into another crystal's structure, and relaxing or resizing it with learned potentials"}, "values": {"sites": {"Rb": {"Vzz_1e21_V_per_m2": -0.16, "asymmetry": 0.3, "isotope": "87Rb", "quadrupole_coupling_size_MHz": 0.501, "highest_NQR_line_MHz": 0.254}, "V1": {"Vzz_1e21_V_per_m2": -3.72, "asymmetry": 0.46, "isotope": "51V", "quadrupole_coupling_size_MHz": 4.68, "highest_NQR_line_MHz": 0.981}, "V2": {"Vzz_1e21_V_per_m2": 3.6, "asymmetry": 0.05, "isotope": "51V", "quadrupole_coupling_size_MHz": 4.53, "highest_NQR_line_MHz": 0.97}, "Cl1": {"Vzz_1e21_V_per_m2": -7.97, "asymmetry": 0.35, "Vzz_axis": "along b", "isotope": "35Cl", "quadrupole_coupling_size_MHz": 15.7, "highest_NQR_line_MHz": 8.03}, "Cl2": {"Vzz_1e21_V_per_m2": -7.94, "asymmetry": 0.21, "Vzz_axis": "at 89° to its shortest bond (to V)", "isotope": "35Cl", "quadrupole_coupling_size_MHz": 15.7, "highest_NQR_line_MHz": 7.9}, "Cl3": {"Vzz_1e21_V_per_m2": -2.35, "asymmetry": 0.17, "Vzz_axis": "at 63° to its shortest bond (to V)", "isotope": "35Cl", "quadrupole_coupling_size_MHz": 4.65, "highest_NQR_line_MHz": 2.34}, "Cl4": {"Vzz_1e21_V_per_m2": -9.19, "asymmetry": 0.45, "Vzz_axis": "at 89° to its shortest bond (to V)", "isotope": "35Cl", "quadrupole_coupling_size_MHz": 18.1, "highest_NQR_line_MHz": 9.38}, "Cl5": {"Vzz_1e21_V_per_m2": -8.75, "asymmetry": 0.37, "Vzz_axis": "at 89° to its shortest bond (to V)", "isotope": "35Cl", "quadrupole_coupling_size_MHz": 17.3, "highest_NQR_line_MHz": 8.85}}}, "ground_state": {"method": "r²SCAN+U+rVV10", "program": "dft", "energy_above_hull_meV_per_atom": 0, "magnetic_order": "ferromagnetic", "kind_of_order_is_decided_in_this_method": false}, "notes_on_the_results": {"notes": ["By Löwdin's projections, Cl1's p orbital along the axis of Vzz holds 1.94 electrons, and the two across it 1.78 each on average; Cl4's p orbital along the axis of Vzz holds 1.95 electrons, and the two across it 1.79 each on average; Cl5's p orbital along the axis of Vzz holds 1.93 electrons, and the two across it 1.79 each on average. These counts move charge from anions to cations, so they compare only between sites with like neighbours, and to about 0.03 electron. In our tests an imbalance of under 0.2 electron followed the gradient poorly.", "At Rb, V1 and V2, a coarser mesh of k-points may change the gradient by up to a quarter, or by 0.04 × 10²¹ V/m² where it is small.", "The remaining notes are on the crystal's structure and ground state.", "The magnetic order is undecided, since the lowest states are too close to rank with confidence.", "The electrons with a U may settle in several states, and this is the lowest that a search found in this cell.", "The crystal comes out as a metal with its U, which suits insulators: a U favours moments, and an order of charges or orbitals that would open a gap can be missed."]}, "run_times": {"this_property": ["r²SCAN+U+rVV10 single point with electric field gradients, 2 runs (32 atoms, spin-polarised): 1.8 min (72 k-points) and 2.6 min (168 k-points) on 16 vCPUs (Intel Xeon).", "r²SCAN+U+rVV10 single point (32 atoms, 144 k-points, spin-polarised): 80 s on 16 vCPUs (AMD EPYC).", "Together these used 93 vCPU-minutes."]}}